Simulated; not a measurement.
{"formula": "Ta4Ni2N", "space_group": "Fd-3m", "property": "vacancy", "of": {"defect": "N vacancy", "charge": 0}, "method": {"name": "r²SCAN supercell, relaxed in a fixed cell", "program": "dft", "known_error": "In 25 pure metals the vacancy's energy was 0.3 eV from the measured one on average and up to 1.1 eV off; no alloy or metallic compound was checked, and of magnetic compounds only two oxides, whose O vacancies were 0.3 and 0.9 eV too high."}, "notes": ["It is in a supercell of 56 atoms that repeats every 8.2 Å.", "In the compound the chemical potential of N is at most its element's, and wherever it is lower, the vacancy costs less by as much.", "The values leave out spin–orbit coupling."], "values": {"formation_energy_with_its_atom_put_in_its_element_eV": 4.36, "the_same_with_no_atom_moved_eV": 4.41, "element_as": "N₂ molecules", "change_of_net_moment_muB": 0.0}, "structure": {"origin_choice": 2, "cell": {"a": 11.537}, "sites": [["Ta", "16c", 0, 0, 0], ["Ta", "48f", 0.441, 0.125, 0.125], ["Ni", "32e", 0.205, 0.205, 0.205], ["N", "16d", 0.5, 0.5, 0.5]], "relaxed_in": "r²SCAN", "starting_structure": "a calculated one from the Materials Project"}, "ground_state": {"method": "r²SCAN", "program": "dft", "energy_above_hull_meV_per_atom": 0, "magnetic_order": "none"}, "notes_on_the_results": {"notes": ["Relaxing moves the nearest atoms: 6 Ta by 0.01 Å inwards.", "A learned potential (PET-OMat) gave DFT its first guess, and found no other low minimum by pushing the atoms around this vacancy."]}, "run_times": {"this_property": ["The learned potential PET-OMat, relaxations of a supercell with a vacancy (55 atoms, 1 defect position): 43 s on 16 vCPUs (AMD EPYC).", "r²SCAN relaxation in a fixed cell (55 atoms, 25 k-points, 5 steps): 2.3 min on 4 vCPUs (Intel Xeon 6975P-C).", "r²SCAN relaxation in a fixed cell (56 atoms, 25 k-points, 4 steps): 30 s on 16 vCPUs (Intel Xeon).", "r²SCAN single point, 3 runs: from 14 s (28 atoms, 50 k-points) to 4.1 min (55 atoms, 25 k-points, spin-polarised) on 4 vCPUs, summing to 5.6 min.", "r²SCAN single point, 2 runs: 5 s (55 atoms, 25 k-points, spin-polarised) and 8 s (28 atoms, 392 k-points) on one H100 GPU.", "r²SCAN single point (55 atoms, 196 k-points): 3.1 min on 16 vCPUs (AMD EPYC).", "Together these used 1.7 vCPU-hours and 13 s of an H100.", "Its runs, timed or not, include those on the perfect crystal, but not any shared ones behind its element's energy."]}}